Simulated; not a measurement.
{"formula": "Ba2GaNbO6", "space_group": "Fm-3m", "property": "Bader charges", "method": {"name": "r²SCAN, with Bader's analysis of the density", "program": "our DFT code", "known_error": "In our tests on over 100 crystals, our DFT code's and VASP's mean charges of an element differed by 0.01 e in the median, and by about 0.3 e at most, in perchlorates, where our DFT code's match a calculation with all the electrons."}, "notes": ["A Bader charge is not an oxidation state: in a salt it's usually smaller, and in an alloy it also counts how the atoms share the space.", "Our own script averages the atoms' charges, and gives any maximum of the density on a bond between two like atoms of a non-metal or metalloid to those atoms.", "The remaining notes are on the crystal's structure and ground state.", "In a wide-gap oxide of Ti, V, Nb, Ta, Mo or W, the gap in r²SCAN is typically 0 to 15% below the measured edge of absorption, by our tests."], "structure": {"cell": {"a": 8.064}, "sites": [["Ba", "8c", 0.25, 0.25, 0.25], ["Ga", "4a", 0, 0, 0], ["Nb", "4b", 0.5, 0.5, 0.5], ["O", "24e", 0.2516, 0, 0]], "relaxed_in": "r²SCAN", "starting_structure": "a calculated one from the Alexandria database"}, "values": {"mean_charges_e": {"Ba": 1.58, "Ga": 2.0, "Nb": 2.81, "O": -1.33}, "mean_basin_volumes_Å3": {"Ba": 20.6, "Ga": 7.2, "Nb": 8.8, "O": 12.3}}, "ground_state": {"method": "r²SCAN", "program": "our DFT code", "energy_above_hull_meV_per_atom": 0, "magnetic_order": "none"}, "run_times": {"this_property": ["Our DFT code, r²SCAN single point with Bader charges (10 atoms, 7×7×7 k-mesh): 9 s on 4 vCPUs (AMD EPYC)."]}}